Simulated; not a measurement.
{"material": "amorphous Ge₂₁Te₇₉", "family": "selector and phase-change alloys", "design": {"base": "Te", "second": "Ge", "second_percent": 21, "third": null, "third_percent": 0, "fourth": null, "fourth_percent": 0}, "nominal_atomic_percent": {"Ge": 21.0, "Te": 79.0}, "method": "One cell of this glass, which learned potentials quenched from the melt and DFT then relaxed. One cell's values scatter about the glass's. The melts were cooled under a load, which was chosen to bring six trial glasses near their measured densities. So fast a quench leaves more disorder than a real glass has, and the composition may really crystallise or unmix. VASP then calculated the cells in r²SCAN+rVV10 at one k-point, without spin. A cell counts as relaxed if no force is over 0.15 eV/Å. A learned potential proposes how the ions follow a strain or a field, and directions in which it slides are pinned. That can leave one cell's modulus a fifth too high. The moduli are Voigt's averages, an upper bound. Neighbours are counted within 0.4 Å of the sum of their covalent radii but not across four-membered rings, and their means are over the atoms. The mean bond length averages each kind of bond's median. The formation energy is from the elements' crystals and molecules, whose runs had their own cutoff and k-meshes, with no correction. The electrons' responses are plain r²SCAN's. The spectrum is of independent electrons on a finer mesh, with the empty bands raised by HSE06's shift. Tauc's line is fitted where α is 100,000 to 400,000 per cm. The index is at 1550 nm, from that spectrum alone. The index leaves out the defects' absorption, below the Tauc gap or under 0.25 eV in r²SCAN. A nearly gapless cell's index can be a fifth from the others'.", "check_against_measurements": {"summary": "Against measurements on chalcogenide films and glasses, this method's mean error, and its root-mean-square error in a change, were: density 3% low and 4% (32 cases, and 1 with no value); Young's modulus 14% low and 20% (32 cases); index 7% high and 11% (18 cases); dielectric constant κ 4% high and 24% (8 cases, and 2 with no value); Tauc gap 22% low and 29% (27 cases). Over amorphous materials of all sorts, they were 1% high and 2% for 50 bond lengths, and 1% high and 13% for 53 coordination numbers. Between like materials the Tauc gap did no better than predicting no change. There were too few cases to judge dielectric constant κ. No formation energy or thermal conductivity was compared.", "properties": {"density": {"bar": "met", "least_change_taken_as_resolved": "10%"}, "Young's modulus": {"bar": "missed, with an error in a change of 20%, against a bar of 13% and 44% for predicting no change", "least_change_taken_as_resolved": "22%"}, "refractive index": {"bar": "missed, with an error in a change of 11%, against a bar of 3.5% and 22% for predicting no change", "least_change_taken_as_resolved": "13%"}, "mean bond length": {"bar": "missed, with an error in a change of 2.7% among films, against a bar of 2% and 22% for predicting no change", "least_change_taken_as_resolved": "4%"}, "mean coordination number": {"bar": "missed, with an error in a change of 13% (15% among films), against a bar of 10% and 69% for predicting no change", "least_change_taken_as_resolved": "17%"}}, "failed": {"Tauc gap, between like materials": "an error in a change of 29%, against a bar of 9% and 24% for predicting no change"}}, "atoms_in_the_cell": {"Ge": 21, "Te": 79}, "density_g_per_cm3": 5.53, "youngs_modulus_gpa": 21.466, "mean_coordination": 2.54, "mean_bond_length_angstrom": 2.719, "formation_energy_ev_per_atom": 0.083, "refractive_index": 4.681, "tauc_gap_ev": 0.543, "bulk_modulus_gpa": 17.437, "shear_modulus_gpa": 8.289, "hse06_gap_between_levels_at_gamma_ev": 0.253, "failures": ["It gave no response to a field. Its gap in r²SCAN is under 0.25 eV, which is too narrow for a finite field."], "structure_from_the_learned_potential": {"cubic_cell_side_angstrom": 15.034, "positions_angstrom": {"Ge": [[10.462, 10.432, 4.177], [8.315, 3.299, 5.532], [10.811, 7.581, 14.912], [9.132, 12.348, 6.952], [5.143, 2.972, 3.728], [9.307, 14.991, 14.763], [0.188, 7.107, 0.32], [4.05, 3.968, 9.618], [3.08, 0.449, 10.965], [10.098, 14.719, 7.073], [2.823, 12.453, 3.222], [7.295, 12.481, 13.959], [14.413, 0.602, 12.373], [0.664, 14.025, 8.76], [5.992, 10.459, 2.221], [6.776, 11.943, 4.065], [5.681, 3.18, 12.449], [1.451, 12.303, 12.516], [2.964, 1.406, 6.56], [6.538, 8.552, 13.403], [12.305, 2.069, 0.206]], "Te": [[12.197, 9.924, 12.199], [8.924, 2.332, 13.682], [14.56, 4.5, 11.542], [0.15, 6.822, 2.865], [0.294, 1.341, 9.961], [13.885, 13.13, 12.443], [14.001, 5.291, 6.713], [1.918, 8.871, 5.549], [11.469, 15.007, 9.326], [5.192, 9.982, 7.917], [10.474, 6.454, 6.264], [1.022, 1.063, 14.426], [12.154, 2.609, 9.005], [2.99, 7.719, 3.189], [8.153, 9.991, 5.407], [4.672, 0.534, 4.625], [11.282, 0.392, 4.84], [11.781, 9.985, 14.929], [0.586, 9.669, 11.949], [7.005, 14.242, 0.797], [13.467, 13.187, 3.905], [3.996, 11.628, 1.051], [9.604, 13.156, 12.91], [0.672, 9.611, 14.781], [3.926, 6.148, 0.403], [1.515, 4.837, 7.816], [3.416, 7.747, 7.539], [5.274, 12.302, 12.315], [6.312, 2.839, 14.987], [5.028, 1.338, 9.187], [10.379, 6.198, 9.098], [12.324, 11.448, 5.77], [0.458, 13.638, 0.814], [1.636, 3.003, 4.769], [11.506, 8.242, 3.268], [6.628, 13.041, 7.716], [0.436, 11.285, 3.038], [3.113, 3.066, 12.05], [7.744, 10.15, 0.156], [13.65, 12.397, 8.75], [2.268, 14.937, 2.704], [4.09, 14.574, 13.325], [12.907, 5.961, 14.741], [11.585, 14.749, 1.016], [9.794, 12.132, 2.311], [11.235, 9.283, 7.875], [7.715, 9.717, 11.346], [0.521, 10.261, 8.651], [7.969, 13.442, 10.138], [7.812, 1.07, 6.843], [5.819, 8.157, 3.409], [9.999, 11.526, 9.434], [1.269, 6.213, 10.183], [7.165, 5.562, 6.196], [3.991, 8.876, 13.995], [9.546, 3.635, 9.501], [12.296, 2.116, 12.616], [14.52, 2.874, 1.266], [8.744, 13.961, 4.15], [6.077, 5.245, 10.929], [3.357, 8.97, 11.299], [3.702, 3.365, 1.538], [4.588, 4.612, 5.703], [1.207, 14.405, 6.28], [10.543, 3.745, 1.102], [7.381, 6.24, 14.31], [10.828, 3.821, 5.445], [4.357, 11.921, 5.278], [12.748, 4.874, 2.636], [14.238, 2.58, 5.972], [7.105, 8.321, 9.049], [12.935, 7.043, 12.003], [9.763, 6.517, 12.795], [7.628, 3.042, 3.023], [1.654, 5.511, 13.862], [7.048, 1.292, 11.229], [9.228, 7.206, 1.883], [13.658, 8.121, 8.688], [2.556, 12.702, 9.966]]}}, "structure_relaxed_by_dft": {"cubic_cell_side_angstrom": 15.161, "positions_angstrom": {"Ge": [[10.641, 10.745, 4.146], [8.328, 3.269, 5.458], [10.977, 7.641, 14.95], [9.159, 12.537, 7.139], [5.152, 2.927, 3.693], [9.363, 0.008, 14.803], [0.233, 7.134, 0.366], [3.953, 3.977, 9.651], [3.056, 0.374, 11.104], [10.158, 14.915, 7.057], [2.86, 12.548, 3.28], [7.312, 12.596, 14.083], [14.477, 0.613, 12.531], [0.648, 14.107, 8.87], [6.085, 10.558, 2.304], [6.797, 12.172, 4.102], [5.665, 3.185, 12.416], [1.429, 12.395, 12.738], [2.916, 1.428, 6.619], [6.582, 8.665, 13.637], [12.367, 2.179, 0.224]], "Te": [[12.388, 10.04, 12.195], [8.958, 2.358, 13.659], [14.765, 4.614, 11.543], [0.204, 6.91, 2.916], [0.293, 1.322, 10.138], [13.96, 13.263, 12.557], [14.17, 5.351, 6.739], [2.024, 8.783, 5.676], [11.536, 15.127, 9.322], [5.163, 10.034, 8.18], [10.432, 6.402, 6.317], [0.934, 1.1, 14.624], [12.299, 2.588, 9.053], [3.138, 7.689, 3.284], [8.396, 10.42, 5.583], [4.676, 0.504, 4.679], [11.34, 0.445, 4.829], [11.865, 10.106, 14.869], [0.516, 9.751, 12.123], [7.101, 14.39, 0.785], [13.663, 13.363, 3.806], [4.037, 11.667, 1.119], [9.675, 13.225, 13.033], [0.642, 9.653, 14.952], [4.021, 5.987, 0.479], [1.578, 4.846, 7.866], [3.522, 7.724, 7.694], [5.255, 12.422, 12.467], [6.43, 2.8, 14.901], [4.895, 1.282, 9.173], [10.437, 6.223, 9.149], [12.539, 11.67, 5.761], [0.491, 13.78, 0.787], [1.472, 2.99, 4.912], [11.61, 8.525, 3.225], [6.678, 13.092, 7.917], [0.474, 11.397, 3.115], [3.067, 3.049, 12.111], [7.847, 10.314, 0.24], [13.827, 12.37, 8.863], [2.371, 15.077, 2.722], [4.118, 14.716, 13.469], [13.061, 5.973, 14.892], [11.63, 14.964, 0.975], [9.788, 12.387, 2.306], [11.543, 9.296, 7.801], [7.697, 9.807, 11.541], [0.644, 10.369, 8.765], [8.119, 13.526, 10.299], [7.779, 0.999, 6.791], [5.974, 8.176, 3.323], [10.122, 11.588, 9.449], [1.403, 6.315, 10.227], [7.167, 5.511, 6.192], [3.999, 8.853, 14.214], [9.649, 3.649, 9.533], [12.405, 2.22, 12.742], [14.589, 2.93, 1.349], [8.748, 14.263, 4.145], [5.982, 5.287, 10.923], [3.451, 9.067, 11.533], [3.645, 3.263, 1.553], [4.589, 4.516, 5.706], [1.197, 14.485, 6.392], [10.623, 3.861, 1.169], [7.486, 6.324, 14.33], [10.857, 3.807, 5.507], [4.385, 11.866, 5.312], [12.832, 5.017, 2.621], [14.234, 2.545, 6.283], [7.19, 8.458, 9.195], [13.125, 6.939, 12.081], [9.886, 6.563, 12.846], [7.618, 3.061, 2.944], [1.746, 5.532, 14.068], [6.954, 1.279, 11.144], [9.42, 7.348, 1.866], [13.893, 8.141, 8.727], [2.544, 12.791, 10.135]]}}, "run_times": ["melt and quench on a learned NEP in LAMMPS, and an anneal on PET-MAD-S 1.6, 6 runs (100 atoms): 791 to 817 s each on 4 vCPUs (AMD EPYC).", "r²SCAN+rVV10 relaxation in VASP, 6 runs (100 atoms): 688 to 1,364 s each on 16 vCPUs (AMD EPYC, Intel Xeon).", "a step, with no result, 4 runs: 82 to 168 s each on 16 vCPUs (AMD EPYC, Intel Xeon).", "r²SCAN+rVV10 elastic constants in VASP, 6 runs (100 atoms): 757 to 1,623 s each on 16 vCPUs (AMD EPYC, Intel Xeon).", "HSE06 levels in VASP, 4 runs (100 atoms): 174 to 304 s each on 16 vCPUs (AMD EPYC, Intel Xeon).", "r²SCAN optical spectrum in VASP, 4 runs (100 atoms): 537 to 743 s each on 16 vCPUs (AMD EPYC, Intel Xeon)."]}